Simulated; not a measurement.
{"subject": "Diffusion of one Ru adatom at a B step (with a triangular microfacet), with Co in every third site of its edge, of Ru(0001)", "series": ["Ru adatoms at a B step (with a triangular microfacet) of Ru(0001), with a solute in its edge, in which the solute changes"], "substrate": "The cell has CoRu₁₀₇ and one adatom, in 8.07 × 19.12 Å at 90°, and is 24.6 Å high. It was cut from the hcp crystal (a = 2.691 Å in PBEsol, and r²SCAN+rVV10's c/a of 1.577), with close-packed rows along x, and its lowest 54 atoms are held. The slab is the vicinal (1 0 -1 8) face, whose straight steps have no kinks and lie only four or five rows apart. The added element's arrangement is a chosen model, and wasn't compared with others, such as mixed, clustered or misfitted ones. The clean slab was relaxed in each semilocal method, also from one random shake, which found nothing lower by over 0.02 eV. No other reconstruction was tried, whatever the real face does.", "method": {"PBEsol": "Plane-wave PAW in the DFT code, with a cutoff of 420 eV (the middle of a smooth one), 4 × 2 k-points shifted off Γ, Gaussian smearing of 0.15 eV extrapolated to zero, and a dipole correction. Spin is collinear, with a free moment. Each site and saddle is converged to 0.03 eV/Å on DFT's own forces, and each saddle's DFT curvature along its path is negative or nearly zero, unless a doubt says otherwise. Forces had an SCF tolerance of 1e-6 eV an atom, which is looser than the default. Each energy had the default, and the program's search for lower electronic states. In a magnetic slab that search keeps the order of the slab's moments.", "r²SCAN+rVV10": "Converged in the same way at its own lattice constant (+0.2%), with a cutoff of 510 eV. It had a search of its own, from PBEsol's paths.", "RPBE": "Converged in the same way at its own lattice constant (+1.6%), with a cutoff of 420 eV. Its points began at PBEsol's, and it had no search of its own for other sites or paths.", "search": "The learned potential PET-OMat-S v1.0.0 and then PET-OMAD-S v1.0.0, corrected to this case's 80 PBEsol points, proposed the structures. From 32 unlike places it found 17 sites and traced 14 paths between sites, and 6 exchanges with one surface atom, of which DFT followed the lowest if it came within about 0.6 eV of the hops. Every energy here is DFT's, but which sites a saddle joins, and the stability of each point in other directions, rest on that corrected potential.", "left_out": "The energies have no zero-point or thermal part, and no spin–orbit coupling. The cell is neutral, and the surface has no defects but those named."}, "known_errors": ["Against 5 measured barriers along steps, r²SCAN+rVV10's median error is 35% (0.27 eV), and against 10 measured Ehrlich–Schwoebel barriers it is 0.15 eV (120% of their mean size), with 0.68 eV the worst. PBEsol's are 39% and 136%, and RPBE's 30% and 98%. Always guessing the median measured value would err by 18% and 0.05 eV (44%), so both miss our marks. It was noticed afterwards that one measured descent probably counts from a trap at the step's brink. Counted so, r²SCAN+rVV10's median error falls to 0.10 eV (85%), which still misses. Real steps have kinks, at which descent can be easier. On flat faces, mostly of metals, r²SCAN+rVV10's barriers have a median error of 26% against 87 measurements, which misses our mark of 20%.", "Against 26 measured adsorption energies of metal atoms, nearly all on metals, r²SCAN+rVV10's median error is 26% (0.53 eV; always guessing the measured median gives 15%), and it binds too strongly in 21. That misses our mark of 10%.", "A harder search from other starts, begun on another potential, was made for 7 random cases of this sort (1 slower one had not ended, and may do worse). It changed none of 27 barriers by over 0.03 eV, and 1 more had a value in only one of the searches. Rearranged structures are only met by chance, and it met one over 0.1 eV below the usual search's lowest in none of those cases.", "In 4 random cases at steps, one more layer with a finer k-mesh and more vacuum changed barriers by a mean of 0.02 eV (4% of their mean size) and at most 0.05 eV, and adsorption energies by a mean of 0.01 eV (1% or less of their mean size) and at most 0.01 eV. It changed one case's Ehrlich–Schwoebel barriers by more, from +0.09 to -0.06 eV by a hop, and from -0.07 to -0.16 by exchange. Wider terraces weren't tried. "], "meanings": "An adsorption energy is from the clean slab and the free atom, and is negative where the atom binds. The terrace's hop runs along the step, between the first and second rows behind the edge's own. A barrier for descending counts from the lowest site at the brink, or from the terrace's if the brink has none. An Ehrlich–Schwoebel barrier is the descent's saddle less that of the terrace's hop. In an exchange the adatom takes the place of an atom of the edge, and pushes it out to the step's foot. Exchange on the terrace and along the foot isn't covered, though on some (100) faces it is the terrace's easier move.", "doubts": ["Some of these results are doubtful; see the notes after them."], "energies_eV": {"barrier for hopping along the step's foot": {"PBEsol": 0.653, "r²SCAN+rVV10": 0.622, "RPBE": 0.546}, "barrier for descending by a hop": {"PBEsol": 0.704, "r²SCAN+rVV10": 0.744, "RPBE": 0.593}, "Ehrlich–Schwoebel barrier, by a hop": {"PBEsol": 0.211}, "barrier for descending by exchange": {"PBEsol": 0.397, "r²SCAN+rVV10": 0.197, "RPBE": 0.333}, "Ehrlich–Schwoebel barrier, by exchange": {"PBEsol": -0.096}, "energy at the step's foot, from the terrace": {"PBEsol": -0.62, "r²SCAN+rVV10": -0.58, "RPBE": -0.401}, "adsorption energy at the step's foot": {"PBEsol": -6.826, "r²SCAN+rVV10": -5.815, "RPBE": -5.158}}, "agreement_between_methods": ["The barrier for hopping along the step's foot spans 0.107 eV among these 3 methods, or 18% of their mean size.", "The adsorption energy at the step's foot spans 1.668 eV among these 3 methods, or 28% of their mean size.", "Of descent by a hop and descent by exchange, descent by exchange is lower in PBEsol, r²SCAN+rVV10 and RPBE.", "They agree on the sign of each energy that more than one of them gives."], "rates_per_second": {"about": "At 25, 100, 250 and 400 °C, for crossing one copy of that saddle from the site that its barrier counts from, by transition-state theory with no tunnelling or recrossing. Every method takes PBEsol's prefactors, which treat the adatom alone, on a held slab, as a quantum harmonic oscillator. The prefactors haven't been checked against measurements, and an error of 0.1 eV in a barrier changes a rate 49-fold at 25 °C and 5.6-fold at 400 °C.", "hopping on the terrace": {"prefactor": "3.6e12, 3.5e12, 3.5e12, 3.5e12 (from vibrations of 3.6, 3.6 and 6.7 THz at the site, and 4.0 and 6.2 THz across the saddle)", "PBEsol": "1.2e1, 2.5e3, 1.0e6, 2.9e7", "r²SCAN+rVV10": "3.0e2, 3.2e4, 6.4e6, 1.2e8", "RPBE": "4.3e1, 6.7e3, 2.1e6, 5.1e7", "fastest_over_slowest": "24, 13, 6.2, 4.1"}, "hopping along the step's foot": {"prefactor": "1.3e12, 1.3e12, 1.3e12, 1.3e12 (from vibrations of 1.9, 3.1 and 6.2 THz at the site, and 4.8 and 5.7 THz across the saddle)", "PBEsol": "1.2e1, 2.0e3, 6.7e5, 1.7e7", "r²SCAN+rVV10": "4.0e1, 5.2e3, 1.3e6, 2.9e7", "RPBE": "7.7e2, 5.5e4, 7.2e6, 1.1e8", "fastest_over_slowest": "64, 28, 11, 6.3"}, "descending by a hop": {"prefactor": "2.5e12, 2.5e12, 2.5e12, 2.5e12 (from vibrations of 3.3, 3.4 and 6.3 THz at the site, and 4.2 and 6.8 THz across the saddle)", "PBEsol": "3.2e0, 7.8e2, 4.1e5, 1.3e7", "r²SCAN+rVV10": "6.6e-1, 2.2e2, 1.7e5, 6.7e6", "RPBE": "2.4e2, 2.5e4, 4.9e6, 9.1e7", "fastest_over_slowest": "3.6e2, 1.1e2, 28, 14"}, "descending by exchange": {"prefactor": "3.6e12, 3.5e12, 3.5e12, 3.5e12 (assumed to be that for hopping on the terrace, so these rates may be tenfold off or more)", "PBEsol": "6.9e5, 1.5e7, 5.3e8, 3.7e9", "r²SCAN+rVV10": "1.7e9, 7.7e9, 4.5e10, 1.2e11", "RPBE": "8.4e6, 1.1e8, 2.2e9, 1.1e10", "fastest_over_slowest": "2.4e3, 5.0e2, 84, 31"}}, "sites_and_saddles_in_PBEsol": {"terrace site": {"nearest_neighbours_A": "1 Ru at 2.35, 2 Ru at 2.36", "distance_beyond_the_edge's_row_A": -3.73, "height_over_the_edge's_row_A": 1.75, "most_displaced_atom_of_the_slab": "Ru, by 0.16 Å", "adatom's_Bader_charge_e": -0.05, "adatom's_Hirshfeld_moment_muB_along_the_top_layer's": 0.02, "change_in_the_work_function_eV": -0.27, "atoms_around_the_adatom_A": "Ru 0.00 0.00 0.00; Ru 0.00 2.00 -1.24; Ru -1.45 -0.49 -1.79; Ru 1.45 -0.49 -1.79; Ru -2.72 1.87 -1.33; Ru 2.72 1.87 -1.33; Ru 0.00 -2.72 -2.35; Ru 0.00 0.80 -3.66"}, "saddle on the terrace": {"nearest_neighbours_A": "1 Ru at 2.29, 1 Ru at 2.30, 1 Ru at 2.64", "distance_beyond_the_edge's_row_A": -3.2, "height_over_the_edge's_row_A": 1.75, "most_displaced_atom_of_the_slab": "Ru, by 0.24 Å", "adatom's_Bader_charge_e": -0.07, "adatom's_Hirshfeld_moment_muB_along_the_top_layer's": -0.02, "change_in_the_work_function_eV": -0.24, "adatom's_rough_share_of_the_motion_along_the_path": 0.87, "atoms_around_the_adatom_A": "Ru 0.00 0.00 0.00; Ru 1.02 1.53 -1.36; Ru -0.56 -1.09 -1.94; Ru -1.80 1.37 -1.35; Ru 2.23 -0.95 -1.92; Ru -0.43 3.56 -0.97; Ru -3.18 -0.95 -1.95; Ru 0.89 0.29 -3.76; Ru 3.61 1.36 -1.46; Ru 0.88 -3.22 -2.48; Ru -0.43 2.54 -3.27; Ru -1.79 0.28 -3.78"}, "site at the brink": {"energy_over_the_terrace_site_eV": 0.185, "nearest_neighbours_A": "1 Co at 2.27, 2 Ru at 2.36", "distance_beyond_the_edge's_row_A": -1.25, "height_over_the_edge's_row_A": 1.65, "most_displaced_atom_of_the_slab": "Co, by 0.19 Å", "adatom's_Bader_charge_e": -0.1, "adatom's_Hirshfeld_moment_muB_along_the_top_layer's": 0.51, "change_in_the_work_function_eV": -0.25, "atoms_around_the_adatom_A": "Ru 0.00 0.00 0.00; Co 0.00 1.77 -1.43; Ru 1.43 -0.66 -1.76; Ru -1.43 -0.66 -1.76; Ru -2.68 1.59 -1.31; Ru 2.68 1.59 -1.31; Ru 0.00 0.63 -3.62; Ru 0.00 -2.88 -2.29"}, "saddle of the descent by a hop": {"energy_over_the_terrace_site_eV": 0.889, "nearest_neighbours_A": "2 Ru at 2.26", "distance_beyond_the_edge's_row_A": 0.79, "height_over_the_edge's_row_A": 1.48, "most_displaced_atom_of_the_slab": "Ru, by 0.18 Å", "adatom's_Bader_charge_e": -0.05, "adatom's_Hirshfeld_moment_muB_along_the_top_layer's": 0.02, "change_in_the_work_function_eV": -0.23, "adatom's_rough_share_of_the_motion_along_the_path": 0.93, "atoms_around_the_adatom_A": "Ru 0.00 0.00 0.00; Ru -1.53 -0.46 -1.60; Ru 1.53 -0.46 -1.60; Ru 0.00 -2.59 -2.04; Ru 0.00 0.91 -3.31; Ru -2.72 -2.65 -2.08; Ru 2.73 -2.65 -2.08; Ru -1.34 -1.41 -3.92; Ru 1.34 -1.41 -3.92"}, "saddle of the descent by exchange": {"energy_over_the_terrace_site_eV": 0.582, "nearest_neighbours_A": "1 Co at 2.23, 2 Ru at 2.40", "distance_beyond_the_edge's_row_A": -0.72, "height_over_the_edge's_row_A": 1.21, "most_displaced_atom_of_the_slab": "Co, by 1.11 Å, with its neighbours 1 Ru at 2.23, 1 Ru at 2.38, 1 Ru at 2.39 Å", "adatom's_Bader_charge_e": -0.11, "adatom's_Hirshfeld_moment_muB_along_the_top_layer's": 0.91, "change_in_the_work_function_eV": -0.12, "adatom's_rough_share_of_the_motion_along_the_path": 0.39, "atoms_around_the_adatom_A": "Ru 0.00 0.00 0.00; Co 0.00 2.05 -0.87; Ru -1.42 -1.25 -1.47; Ru 1.42 -1.25 -1.47; Ru -2.69 0.97 -0.98; Ru 2.69 0.97 -0.98; Ru 0.00 0.03 -3.27; Ru -1.37 2.34 -2.80; Ru 1.38 2.34 -2.80; Ru 0.00 -3.51 -2.00"}, "site at the step's foot": {"energy_over_the_terrace_site_eV": -0.62, "nearest_neighbours_A": "1 Ru at 2.46, 1 Ru at 2.50, 1 Ru at 2.52, 1 Ru at 2.61, 1 Ru at 2.63", "distance_beyond_the_edge's_row_A": 2.34, "height_over_the_edge's_row_A": -0.08, "most_displaced_atom_of_the_slab": "Ru, by 0.11 Å", "adatom's_Bader_charge_e": -0.07, "adatom's_Hirshfeld_moment_muB_along_the_top_layer's": 0.0, "change_in_the_work_function_eV": -0.06, "atoms_around_the_adatom_A": "Ru 0.00 0.00 0.00; Ru 0.02 -1.00 -2.25; Ru -1.36 1.28 -1.66; Ru 1.39 1.28 -1.66; Ru -1.32 -2.21 -0.43; Ru 1.36 -2.21 -0.43; Ru -2.70 -0.96 -2.18; Ru 2.74 -0.96 -2.18; Ru 0.02 3.60 -1.22; Ru 0.02 1.02 -3.91"}, "saddle along the step's foot": {"energy_over_the_terrace_site_eV": 0.033, "nearest_neighbours_A": "1 Ru at 2.34, 1 Ru at 2.35, 1 Ru at 2.70, 1 Ru at 2.73", "distance_beyond_the_edge's_row_A": 2.25, "height_over_the_edge's_row_A": 0.02, "most_displaced_atom_of_the_slab": "Ru, by 0.11 Å", "adatom's_Bader_charge_e": -0.01, "adatom's_Hirshfeld_moment_muB_along_the_top_layer's": -0.09, "change_in_the_work_function_eV": -0.1, "adatom's_rough_share_of_the_motion_along_the_path": 0.94, "atoms_around_the_adatom_A": "Ru 0.00 0.00 0.00; Ru 0.05 -2.29 -0.48; Ru 0.06 1.45 -1.85; Ru -1.30 -0.85 -2.21; Ru 1.39 -0.84 -2.19; Ru -2.63 1.40 -1.80; Co -2.64 -2.21 -0.55; Ru 2.74 -2.21 -0.49; Ru 2.74 1.41 -1.81; Ru -1.29 3.72 -1.33; Ru 1.39 3.72 -1.33"}}, "clean_surface": {"work_function_eV": {"PBEsol": 4.85, "r²SCAN+rVV10": 4.81, "RPBE": 4.54}, "largest_Hirshfeld_moment_of_an_atom_muB": {"PBEsol": 1.39, "r²SCAN+rVV10": 2.02, "RPBE": 1.7}}, "free_atom": {"moment_muB": {"PBEsol": 4.0, "r²SCAN+rVV10": 4.0, "RPBE": 4.0}}, "notes_on_the_results": {"doubts": ["For the terrace site, saddle on the terrace, site at the brink, saddle of the descent by exchange, site at the step's foot and saddle along the step's foot, the program warned in r²SCAN+rVV10 that it couldn't confirm the electronic state as the lowest.", "The methods give the adatom unlike spins at its lowest site, with 0.0 μB in PBEsol, 1.7 μB in r²SCAN+rVV10 and 0.1 μB in RPBE."]}, "run_times": ["r²SCAN+rVV10 relaxation of a bulk metal in the DFT code (2 atoms): 12 s on 8 vCPUs (AMD EPYC).", "r²SCAN+rVV10 relaxation of a clean slab (108 atoms): 8,511 s on 16 vCPUs (AMD EPYC).", "PBEsol relaxation of a bulk metal in the DFT code (2 atoms): 8 s on 8 vCPUs (AMD EPYC).", "PBEsol relaxation of a clean slab, 2 runs (108 atoms): 142 to 592 s each on 16 vCPUs (AMD EPYC).", "search for sites and paths on the learned potential PET-OMat-S v1.0.0 (109 atoms): 509 s on 8 vCPUs (AMD EPYC).", "PBEsol single points that steer the search in the DFT code, 12 runs (109 atoms): 446 to 1,752 s each on 16 vCPUs (AMD EPYC).", "search for sites and paths on the learned potential PET-OMAD-S v1.0.0, corrected to the DFT points so far, 4 runs (109 atoms): 371 to 718 s each on 8 vCPUs (AMD EPYC).", "PBEsol points that settle a minimum, and its search for lower states, in the DFT code, 3 runs (109 atoms): 791 to 1,491 s each on 16 vCPUs (AMD EPYC).", "PBEsol points that settle a saddle, and its search for lower states, in the DFT code, 7 runs (109 atoms): 1,041 to 1,966 s each on 16 vCPUs (AMD EPYC).", "PBEsol points that settle a saddle, and its search for lower states, in the DFT code, 3 runs (109 atoms): 63 to 213 s each on one H100.", "search for sites and paths on the learned potential PET-OMAD-S v1.0.0, corrected to the DFT points so far, 7 runs (109 atoms): 193 to 1,027 s each on 16 vCPUs (AMD EPYC, Intel Xeon).", "PBEsol points that settle a minimum, and its search for lower states, in the DFT code (109 atoms): 70 s on one H100.", "PBEsol single point of a clean slab, with the search for lower states, in the DFT code (108 atoms): 1,482 s on 16 vCPUs (AMD EPYC).", "PBEsol states of a free atom in the DFT code (1 atoms): 14 s on 8 vCPUs (AMD EPYC).", "PBEsol single points for the adatom's vibrations in the DFT code, 5 runs (109 atoms): 1,064 to 1,318 s each on 16 vCPUs (AMD EPYC).", "PBEsol single points for the adatom's vibrations in the DFT code (109 atoms): 43 s on one H100.", "r²SCAN+rVV10 single point of a clean slab, with the search for lower states, in the DFT code (108 atoms): 273 s on one H100.", "r²SCAN+rVV10 states of a free atom in the DFT code (1 atoms): 43 s on 8 vCPUs (AMD EPYC).", "r²SCAN+rVV10 points that settle a minimum, and its search for lower states, in the DFT code, 3 runs (109 atoms): 4,488 to 5,288 s each on 32 vCPUs (AMD EPYC).", "r²SCAN+rVV10 points that settle a saddle, and its search for lower states, in the DFT code, 7 runs (109 atoms): 4,250 to 8,098 s each on 32 vCPUs (AMD EPYC).", "r²SCAN+rVV10 points that settle a saddle, and its search for lower states, in the DFT code, 4 runs (109 atoms): 316 to 462 s each on one H100.", "r²SCAN+rVV10 single points that steer the search in the DFT code, 3 runs (109 atoms): 141 to 255 s each on one H100.", "r²SCAN+rVV10 points that settle a minimum, and its search for lower states, in the DFT code (109 atoms): 365 s on one H100.", "RPBE relaxation of a bulk metal in the DFT code (2 atoms): 8 s on 8 vCPUs (AMD EPYC).", "RPBE relaxation of a clean slab, 2 runs (108 atoms): 250 to 1,004 s each on 16 vCPUs (AMD EPYC).", "RPBE single point of a clean slab, with the search for lower states, in the DFT code (108 atoms): 1,701 s on 16 vCPUs (AMD EPYC).", "RPBE states of a free atom in the DFT code (1 atoms): 16 s on 8 vCPUs (AMD EPYC).", "RPBE points that settle a minimum, and its search for lower states, in the DFT code, 3 runs (109 atoms): 686 to 1,626 s each on 16 vCPUs (AMD EPYC).", "RPBE points that settle a saddle, and its search for lower states, in the DFT code, 7 runs (109 atoms): 1,247 to 2,981 s each on 16 vCPUs (AMD EPYC).", "RPBE points that settle a saddle, and its search for lower states, in the DFT code, 2 runs (109 atoms): 85 to 105 s each on one H100.", "RPBE points that settle a minimum, and its search for lower states, in the DFT code, 2 runs (109 atoms): 55 to 93 s each on one H100."]}